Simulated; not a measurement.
{"formula": "C13H18N2O", "space_group": "P2_1", "property": "electric field gradients and quadrupole couplings", "method": {"name": "r²SCAN+rVV10", "program": "dft", "known_error": "In our tests on 74 crystals, 83 quadrupole couplings of various elements lay typically 10% from the measured ones, and within 25% four times in five, though small ones can be far off."}, "notes": ["The gradients are for atoms at rest. Vzz is the tensor's principal value of largest size. A coupling is the size of eQVzz/h, for the isotope's tabulated quadrupole moment Q (Stone, IAEA, INDC(NDS)-0833, 2021). A site's number counts its element's sites in the structure's order.", "Our tests had no ²H, and no ¹⁴N in a molecule. Where water or a CH₃, NH₃ or NH₄ group turns, a measured coupling is an average, and can be far smaller.", "The remaining notes are on the crystal's structure and ground state.", "In a crystal of molecules, the gap in r²SCAN+rVV10 was typically 35 to 45% narrower than by G₀W₀ in our tests."], "caution": "Some of these results are doubtful; see the notes after them.", "values": {"sites": {"C1": {"Vzz_1e21_V_per_m2": 1.55, "asymmetry": 0.98}, "C2": {"Vzz_1e21_V_per_m2": 2.17, "asymmetry": 0.37}, "C3": {"Vzz_1e21_V_per_m2": 2.79, "asymmetry": 0.14}, "C4": {"Vzz_1e21_V_per_m2": 2.81, "asymmetry": 0.34}, "C5": {"Vzz_1e21_V_per_m2": 0.53, "asymmetry": 0.93}, "C6": {"Vzz_1e21_V_per_m2": -0.74, "asymmetry": 0.32}, "C7": {"Vzz_1e21_V_per_m2": -0.83, "asymmetry": 0.46}, "C8": {"Vzz_1e21_V_per_m2": 2.92, "asymmetry": 0.21}, "C9": {"Vzz_1e21_V_per_m2": 2.7, "asymmetry": 0.2}, "C10": {"Vzz_1e21_V_per_m2": 3.77, "asymmetry": 0.39}, "C11": {"Vzz_1e21_V_per_m2": 2.92, "asymmetry": 0.34}, "C12": {"Vzz_1e21_V_per_m2": 3.08, "asymmetry": 0.04}, "C13": {"Vzz_1e21_V_per_m2": 3.2, "asymmetry": 0.05}, "H1": {"Vzz_1e21_V_per_m2": 2.82, "asymmetry": 0.07, "isotope": "2H", "quadrupole_coupling_size_MHz": 0.195, "highest_NQR_line_MHz": 0.15}, "H2": {"Vzz_1e21_V_per_m2": 2.57, "asymmetry": 0.05, "isotope": "2H", "quadrupole_coupling_size_MHz": 0.178, "highest_NQR_line_MHz": 0.135}, "H3": {"Vzz_1e21_V_per_m2": 2.57, "asymmetry": 0.05, "isotope": "2H", "quadrupole_coupling_size_MHz": 0.177, "highest_NQR_line_MHz": 0.135}, "H4": {"Vzz_1e21_V_per_m2": 2.72, "asymmetry": 0.03, "isotope": "2H", "quadrupole_coupling_size_MHz": 0.188, "highest_NQR_line_MHz": 0.142}, "H5": {"Vzz_1e21_V_per_m2": 2.74, "asymmetry": 0.02, "isotope": "2H", "quadrupole_coupling_size_MHz": 0.19, "highest_NQR_line_MHz": 0.143}, "H6": {"Vzz_1e21_V_per_m2": 2.74, "asymmetry": 0.02, "isotope": "2H", "quadrupole_coupling_size_MHz": 0.19, "highest_NQR_line_MHz": 0.143}, "H7": {"Vzz_1e21_V_per_m2": 3.39, "asymmetry": 0.18, "isotope": "2H", "quadrupole_coupling_size_MHz": 0.234, "highest_NQR_line_MHz": 0.186}, "H8": {"Vzz_1e21_V_per_m2": 2.68, "asymmetry": 0.05, "isotope": "2H", "quadrupole_coupling_size_MHz": 0.185, "highest_NQR_line_MHz": 0.141}, "H9": {"Vzz_1e21_V_per_m2": 3.28, "asymmetry": 0.22, "isotope": "2H", "quadrupole_coupling_size_MHz": 0.227, "highest_NQR_line_MHz": 0.183}, "H10": {"Vzz_1e21_V_per_m2": 2.69, "asymmetry": 0.02, "isotope": "2H", "quadrupole_coupling_size_MHz": 0.186, "highest_NQR_line_MHz": 0.141}, "H11": {"Vzz_1e21_V_per_m2": 2.75, "asymmetry": 0.02, "isotope": "2H", "quadrupole_coupling_size_MHz": 0.19, "highest_NQR_line_MHz": 0.143}, "H12": {"Vzz_1e21_V_per_m2": 2.9, "asymmetry": 0.06, "isotope": "2H", "quadrupole_coupling_size_MHz": 0.2, "highest_NQR_line_MHz": 0.153}, "H13": {"Vzz_1e21_V_per_m2": 2.75, "asymmetry": 0.02, "isotope": "2H", "quadrupole_coupling_size_MHz": 0.19, "highest_NQR_line_MHz": 0.144}, "H14": {"Vzz_1e21_V_per_m2": 2.86, "asymmetry": 0.07, "isotope": "2H", "quadrupole_coupling_size_MHz": 0.198, "highest_NQR_line_MHz": 0.152}, "H15": {"Vzz_1e21_V_per_m2": 2.73, "asymmetry": 0.05, "isotope": "2H", "quadrupole_coupling_size_MHz": 0.189, "highest_NQR_line_MHz": 0.144}, "H16": {"Vzz_1e21_V_per_m2": 2.68, "asymmetry": 0.04, "isotope": "2H", "quadrupole_coupling_size_MHz": 0.185, "highest_NQR_line_MHz": 0.141}, "H17": {"Vzz_1e21_V_per_m2": 2.85, "asymmetry": 0.07, "isotope": "2H", "quadrupole_coupling_size_MHz": 0.197, "highest_NQR_line_MHz": 0.151}, "H18": {"Vzz_1e21_V_per_m2": 2.85, "asymmetry": 0.06, "isotope": "2H", "quadrupole_coupling_size_MHz": 0.197, "highest_NQR_line_MHz": 0.15}, "O": {"Vzz_1e21_V_per_m2": -14.7, "asymmetry": 0.27, "isotope": "17O", "quadrupole_coupling_size_MHz": 9.07, "highest_NQR_line_MHz": 2.68}, "N1": {"Vzz_1e21_V_per_m2": -10.4, "asymmetry": 0.31, "Vzz_axis": "at 68° to the line to its nearest atom, an H", "isotope": "14N", "quadrupole_coupling_size_MHz": 5.15, "highest_NQR_line_MHz": 4.27}, "N2": {"Vzz_1e21_V_per_m2": -7.18, "asymmetry": 0.25, "Vzz_axis": "at 75° to the line to its nearest atom, an H", "isotope": "14N", "quadrupole_coupling_size_MHz": 3.55, "highest_NQR_line_MHz": 2.88}}}, "structure": {"cell": {"a": 6.697, "b": 7.849, "c": 11.344, "beta": 103.83}, "sites": [["C", "2a", 0.0223, 0.0052, 0.1944], ["C", "2a", 0.0539, 0.7152, 0.6591], ["C", "2a", 0.1291, 0.5, 0.0313], ["C", "2a", 0.132, 0.4399, 0.916], ["C", "2a", 0.154, 0.2645, 0.4237], ["C", "2a", 0.2006, 0.8729, 0.2288], ["C", "2a", 0.214, 0.1676, 0.5449], ["C", "2a", 0.2672, 0.437, 0.1338], ["C", "2a", 0.2745, 0.314, 0.9056], ["C", "2a", 0.3578, 0.9344, 0.3384], ["C", "2a", 0.3731, 0.0279, 0.5458], ["C", "2a", 0.4089, 0.3122, 0.1226], ["C", "2a", 0.4119, 0.2505, 0.008], ["H", "2a", 0.0183, 0.5972, 0.0402], ["H", "2a", 0.0891, 0.1232, 0.1691], ["H", "2a", 0.0897, 0.8066, 0.7353], ["H", "2a", 0.0762, 0.1106, 0.5651], ["H", "2a", 0.1471, 0.4008, 0.443], ["H", "2a", 0.1337, 0.7518, 0.2478], ["H", "2a", 0.2211, 0.5067, 0.7232], ["H", "2a", 0.1732, 0.7292, 0.6087], ["H", "2a", 0.1448, 0.8905, 0.4276], ["H", "2a", 0.276, 0.2511, 0.375], ["H", "2a", 0.2727, 0.8561, 0.1529], ["H", "2a", 0.2634, 0.4849, 0.2229], ["H", "2a", 0.2764, 0.257, 0.618], ["H", "2a", 0.2783, 0.2641, 0.8169], ["H", "2a", 0.4031, 0.9562, 0.6308], ["H", "2a", 0.5177, 0.0827, 0.5354], ["H", "2a", 0.5126, 0.2592, 0.2024], ["H", "2a", 0.5202, 0.1518, 0.9985], ["O", "2a", 0.4806, 0.5049, 0.6682], ["N", "2a", 0.0701, 0.5392, 0.7031], ["N", "2a", 0.2988, 0.9134, 0.4438]], "relaxed_in": "r²SCAN+rVV10", "starting_structure": "a measured one from the Crystallography Open Database"}, "ground_state": {"method": "r²SCAN+rVV10", "program": "dft", "energy_above_hull_meV_per_atom": 133, "magnetic_order": "none"}, "notes_on_the_results": {"notes": ["By Löwdin's projections, N1's p orbital along the axis of Vzz holds 1.73 electrons, and the two across it 1.19 each on average; N2's p orbital along the axis of Vzz holds 1.60 electrons, and the two across it 1.23 each on average. These counts move charge from anions to cations, so they compare only between sites with like neighbours, and to about 0.03 electron. In our tests such counts followed large changes of a gradient, but not always those of about 10%.", "Where the asymmetry is near 1, Vzz's sign and axis say little.", "The remaining notes are on the crystal's structure and ground state.", "Its volume ends 8% smaller than in the measured structure from which it began. The calculation leaves out thermal and zero-point expansion."]}, "run_times": {"this_property": ["r²SCAN+rVV10 single point with electric field gradients (68 atoms, 72 k-points): 36 s on 16 vCPUs (AMD EPYC).", "r²SCAN+rVV10 single point (68 atoms, 72 k-points): 39 s on 16 vCPUs (AMD EPYC).", "Together these used 20 vCPU-minutes."]}}